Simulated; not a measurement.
{"formula": "SrGa2O(BO3)2", "space_group": "R32", "property": "point defect", "of": {"defect": "B vacancy"}, "method": {"name": "r²SCAN supercell at one k-point, searched from several starting structures in PBEsol, corrected for its size, and set against HSE06's band edges", "program": "VASP 6.6.1, with our DFT code for the band edges and the permittivity, and pydefect 0.10.1 for the correction"}, "notes": ["Only the nearest neighbours are listed, so longer bonds may be left out.", "The remaining notes are on the crystal's structure and ground state.", "The gap in r²SCAN is typically 20 to 30% too narrow, by our tests."], "caution": "Some of these results are doubtful; see the notes after them.", "values": {"stable_charges": null, "transition_levels": null, "formation_energy_with_fermi_level_at_valence_band_top_eV": null, "formation_energy_with_fermi_level_in_mid_gap_eV": null}, "structure": {"cell": {"a": 4.938, "c": 24.954}, "sites": [["Sr", "3a", 0, 0, 0], ["Ga", "6c", 0, 0, 0.4301], ["B", "6c", 0, 0, 0.2659], ["O", "3b", 0, 0, 0.5], ["O", "18f", 0.0384, 0.7434, 0.2685]], "relaxed_in": "r²SCAN", "starting_structure": "a calculated one from the Alexandria database"}, "ground_state": {"method": "r²SCAN", "program": "our DFT code", "energy_above_hull_meV_per_atom": 46, "magnetic_order": "none"}, "notes_on_the_results": {"notes": ["By its imaginary polar vibration the perfect crystal would distort at 0 K, and these numbers are for the undistorted form.", "Charges from +3 to −3 were calculated, in a supercell of 48 atoms whose images lie 9.9 Å apart. There, at one mean-value k-point, away from Γ, VASP relaxed 26 defect structures with PBEsol, and then, with r²SCAN, the best at each charge that the defect held. A relaxation stops, often at its first step in the second functional, once it is predicted to gain under 4 meV more in the first or 8 meV in the second, and that gain is counted. One that runs out of steps may have up to 50 meV left. The size correction (after Kumagai and Oba) uses a static permittivity taken as 5.1 to 15.9 by axis. In our DFT code's perturbation theory with r²SCAN a polar vibration is imaginary, at 61i cm⁻¹, so the crystal has no static permittivity of its own, and that vibration is taken as real and very soft.", "The band edges are HSE06's, by our DFT code, 5.7 eV apart. Aligned by the mean electrostatic potential, HSE06's valence-band top lies 0.82 eV below r²SCAN's, and its conduction-band bottom 0.38 eV above r²SCAN's, whose gap is 4.51 eV with the supercell's settings. Unless it is said below, a deep level stays put while those edges move, so its depth changes by that edge's shift.", "The defect's levels aren't settled, since at a charge of +1 the whole cell rearranged. Started from the same rearrangement, the perfect supercell falls by 0.28 eV in PBEsol, so at the search's rough settings the crystal itself isn't stable.", "The study goes on without counting those runs of the defect, so none of the numbers below is settled. Started from the distortion around one of the defect's states, the perfect supercell falls by 0.30 eV in PBEsol, and each state's energy may hold a gain of that kind. As the Fermi level rises through the gap, the defect's charge goes from +2 to +1, then −1, then −2, then −3. (+2/+1) lies 0.93 eV above the valence-band top and 4.78 eV below the conduction-band bottom. (+1/−1) lies 2.22 eV above the valence-band top and 3.49 eV below the conduction-band bottom. It takes more than one electron at once, but there the charge 0 lies 0.06 eV higher, so near that a negative U isn't shown. (−1/−2) lies 2.61 eV above the valence-band top and 3.10 eV below the conduction-band bottom. (−2/−3) lies 3.00 eV above the valence-band top and 2.71 eV below the conduction-band bottom.", "At a charge of −3, one O atom nearby moves 1.0 Å away from the site, and then has 1 Ga at 1.78 Å and 2 Sr at 2.35 to 2.43 Å, while 5 other O atoms move 0.6 to 1.0 Å. At a charge of −2, with one unpaired electron and 90% of the atoms' spin on two O, one O atom nearby moves 1.3 Å away from the site, and then has 1 Ga at 1.80 Å and 2 Sr at 2.36 to 2.42 Å, while one other O atom moves 0.7 Å. At a charge of −1, one O atom nearby moves 1.1 Å away from the site, and then has 1 Ga at 1.80 Å and 2 Sr at 2.37 to 2.44 Å, while 2 other O atoms move 0.6 to 0.8 Å, and two O have formed a bond of 1.50 Å. At a charge of +1, one O atom nearby moves 1.5 Å, into the empty site, and then has 2 O at 1.43 to 1.48 Å. At a charge of +2, with one unpaired electron and 92% of the atoms' spin on three O, one O atom nearby moves 1.6 Å, into the empty site, and then has 2 O at 1.36 Å.", "Formation energy, not settled: 3.82 eV with the Fermi level in mid-gap (1.56 eV at the valence-band top and −4.59 eV at the conduction-band bottom), under the conditions of growth that favour the defect most, with a chemical potential, counted from the element at 0 K, of −5.14 eV for B, in equilibrium with O₂ gas at 1000 K and 1 bar, solid Ga₂O₃ from the Materials Project, solid SrB₂O₄ (structure by analogy) and solid SrGa₁₂O₁₉ from the Materials Project. Under the conditions that favour it least, it costs 3.47 eV more. Where the energy is below zero, the defect would form until it had moved the Fermi level. These energies put the crystal 46 meV per atom above its competing phases of other formulas, so it is taken as level with them, which narrows the chemical potentials' range or fixes them.", "At a charge of −3 the defect can capture a hole from the valence-band top, which frees 3.00 eV. Its luminescence isn't settled, since its levels aren't, so these numbers are only for information. The atoms then move, by 6.2 amu^½ Å in mass-weighted distance, and give 1.32 eV to phonons, so the emission peaks at 1.69 eV. Of that relaxation, 0.65 eV is the correction for the cell's size, mostly for the ions' polarisation beyond it. The motion and its forces are only those within the cell. By the forces that set off that motion, the phonons' mean energy is 33 meV, and so the Huang–Rhys factor is 40. That makes the band 0.49 eV wide at half its height in the cold, and 0.65 eV at 300 K. The two states' parabolas cross 0.54 eV up, which is the classical barrier to capture without light. Any error in HSE06's gap passes into these energies.", "At a charge of +3 and +1 at least one starting structure didn't settle, or rearranged the whole cell, and is left out. At a charge of −1 or above, the vacancy's holes can bond the anions around it in many ways. So further starting structures brought those anions together, or moved one towards the empty site. The most promising new structures, if any, were also relaxed in r²SCAN, and count where it finds them clearly lower. A still lower one isn't ruled out.", "These further numbers aren't settled. Another state at a charge of +1 isn't counted, since the whole cell rearranged. If it is counted, then by r²SCAN's own states, at +3, +2, +1, 0, −1, −2 and −3, (+2/+1) lies 0.70 eV above the valence-band top, and (+1/−1) lies 2.33 eV above the valence-band top. A rearranged cell's energy may include the 0.28 eV that the perfect supercell gains too.", "The remaining notes are on the crystal's structure and ground state.", "Another structure of this formula, a measured one (COD 6000027) in space group Cmcm, lies 40 meV per atom below the crystal."], "on_the_method": {"known_error": "This sort of defect wasn't checked systematically, but donors' levels deeper than 0.1 eV were 0.4 eV from measured ones on average, and anion vacancies' 0.6 eV; formation energies were 0.5 eV off for Schottky and Frenkel pairs, nearly all in halides, and a like calculation of neutral oxygen vacancies was 0.8 eV off."}}, "run_times": {"this_property": ["Our DFT code, r²SCAN single point (12 atoms, 64 k-points): 9 s on 4 vCPUs (Intel Xeon).", "Our DFT code, HSE06 single point (12 atoms, 32 k-points): 22 s on 16 vCPUs (Intel Xeon).", "Our DFT code, r²SCAN single point with band energies (12 atoms, 108 k-points, bands at 4 k-points): 12 s on 4 vCPUs (Intel Xeon).", "Our DFT code, r²SCAN DFPT Γ-point phonons, permittivity and Born charges with their ground state (12 atoms, 64 k-points, further k-points of its own for the field's response): 16 s on 16 vCPUs (AMD EPYC).", "pydefect, finite-size charge corrections, 31 runs: 2 to 3 s each on 4 vCPUs (AMD EPYC), summing to 70 s.", "Its runs, timed or not, include those on the perfect crystal, and any on an element, but not those behind its hull of competing phases."]}}